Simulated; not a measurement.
{"formula": "MnPdAs", "space_group": "P-62m", "property": "magnetic moments under pressure", "method": {"name": "r²SCAN, from cells of slightly less and more volume with the shape and atoms relaxed, at 0 K", "program": "dft", "known_error": "In our tests of r²SCAN on three strongly magnetic metals, the net moment's fall with pressure was within 12% of the measured one in two of them, but three times too small in YFe₂, and in 29 crystals whose d ln m/d ln V was 1 or more, another meta-GGA found no magnetic order in half, and typically differed by a factor of two in the rest."}, "notes": ["r²SCAN can give V, Cr or Mn moments that are too large, or that the real metal lacks, and may then make it far too soft. In one test, on ten metals in which a third or more of the atoms were of those elements and had at least 1 μB, three bulk moduli were 24 to 43% below the measured ones, and the rest within 18%.", "The remaining notes are on the crystal's structure and ground state.", "A non-collinear magnetic order, of which none was calculated, may be lower.", "r²SCAN can give a metal moments that are too large, or that the real one lacks, and can choose the wrong order.", "r²SCAN's large moments on Mn made several metals' volumes over 5% too large in our tests."], "caution": "The crystal's structure or ground state is in some doubt; see the notes after the results.", "structure": {"cell": {"a": 6.66, "c": 3.781}, "sites": [["Mn", "3f", 0.4046, 0, 0], ["Pd", "3g", 0.7376, 0, 0.5], ["As", "1a", 0, 0, 0], ["As", "2d", "1/3", "2/3", 0.5]], "relaxed_in": "r²SCAN", "starting_structure": "a calculated one from the Materials Project"}, "values": {"log_moment_slope_with_log_volume": 0.44, "hydrostatic_bulk_modulus_GPa": 119}, "ground_state": {"method": "r²SCAN", "program": "dft", "energy_above_hull_meV_per_atom": 30, "magnetic_order": "ferromagnetic", "kind_of_order_is_decided_in_this_method": false}, "notes_on_the_results": {"notes": ["With 2% less and more volume (steps of 0.02 in ln V), and the shape and atoms relaxed, in the same magnetic order, the pressure changes by +2.47 and −2.27 GPa, which is a bulk modulus of 119 GPa. Each 1% of volume changes a by 0.30% and c by 0.40%.", "The integral of the spin density's size, which is 1.53 μB per atom, changes by −0.89% when squeezed and by +0.86% when stretched, so d ln m/d ln V is 0.44. The net moment changes by −0.013 and +0.010 μB per formula unit.", "The remaining notes are on the crystal's structure and ground state.", "The magnetic order is undecided, since the lowest states are too close to rank with confidence."]}, "run_times": {"this_property": ["r²SCAN relaxation in a fixed cell, 7 runs (9 atoms, 832 k-points, spin-polarised): from 28 s (2 steps) to 35 s (3 steps) on 16 vCPUs (AMD EPYC), summing to 3.5 min."]}}